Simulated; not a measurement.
{"material": "amorphous SiO₂/largely crystalline HfO₂ with an oxide layer of Ga", "family": "dipole layers between amorphous silica and largely crystalline hafnia", "design": {"dopant": "Ga", "codopant": null, "share": 50}, "added_cations_1e14_per_cm2": {"Ga": 7.26}, "method": "Learned potentials made this structure. NEP89 quenched the two films, and PET-MAD relaxed them, and then, with every mass set to 25 u, melted the middle of the stack at 5000 K, held it at 3200 K for 4.5 ps, cooled it to 1400 K in 9 ps and then to 100 K, and relaxed it. r²SCAN at 500 eV (PAW, Γ point, dipole correction) then relaxed it for up to 12 steps, towards 0.12 eV/Å. Atoms tagged 0 stayed where the potentials put them, and those tagged 2 moved as one body. The undoped stacks' and crystalline oxides' values were calculated beforehand in the DFT code, with the same PAW files. A threshold shift is the vacuum step of a blank, which is the same stack with a layer of HfO₂, less this stack's.", "check_against_measurements": "This method missed its check: for six elements, differences between mean shifts were 0.32 V off, where 0.25 was allowed and predicting no change gives 0.44. That supports a large change's direction, and not its size. The other quantities are unchecked. No measured shift was compared for Ga.", "limits": "There is no silicon channel, gate metal or fixed charge, and the layer was put at the interface by hand. The potentials have no explicit long-range electrostatics. PET-MAD's energies favour large dipoles more than r²SCAN's do, so it probably exaggerates differences between layers. The slab's free faces can set its gap. The melt's height is fixed by an assumed volume for each oxide, which the added thickness mostly repeats.", "note": "This is one small glass. Its step scatters from glass to glass by 0.6 to 1.2 V, depending on the layer, so only the mean of many is a prediction. A state's shares are as the DFT code divides it among the atoms, and another division would give other shares.", "zero_of_the_shifts": "The blank only adds HfO₂ to HfO₂, which should shift nothing, yet its vacuum step lies 0.26 ± 0.05 V from that of the stack with no layer, for an unknown cause. So the zero of these shifts is unsure by about that much, and those from the blank were mostly more negative than the measured ones.", "threshold_shift_of_all_cells_V": {"mean": 0.137, "standard_error": 0.067, "cells": 128, "mean_from_the_stack_with_no_layer": 0.402}, "r2SCAN": {"vacuum_step_hafnia_less_silica_eV": -0.78, "slab_gap_eV": 3.129, "highest_filled_state_shares": {"O": 0.96, "Si": 0.0, "Hf": 0.04, "Ga": 0.0}, "lowest_empty_state_shares": {"O": 0.53, "Si": 0.02, "Hf": 0.07, "Ga": 0.37}, "threshold_shift_V": -0.391, "largest_force_left_eV_per_angstrom": 0.056, "dopants": {"Ga": {"effective_coordination_number": 4.26, "oxygen_bond_angstrom": 1.887, "share_of_its_oxygens_on_Si": 0.27, "share_of_its_oxygens_on_Hf": 0.73}}, "Si_O_Si_bridges": 45, "oxygens_on_one_Si": 6, "O_O_bonds": 0}, "structure_from_the_learned_potentials": {"cell_angstrom": [10.5, 10.5, 28.0], "elements": "O O O O O Si Si O O O O O O O Si O O Si O O O Si Si Si Si O O Si O O O Si O Si O O O O O O O Si O O O Si O Si O O Si Si O O Si O Si O O Si Si O O O Si O Si O O Si O Si Hf Hf Hf Hf Hf O O O O Hf O O Hf O Hf Hf Hf O O O O Hf O Hf O O O O O O O O O O O O O O O Hf Hf O Hf O Hf O O O Hf O Hf O O O O Hf O Hf O Hf Hf Hf O O O O O O O O O Hf Ga O Ga O O Ga O Ga O O O O O O Ga Ga Ga O O Ga", "tags": "11101111001111100001111010001011000001101101100001000001001011000110000121212121212221212211122211122221221121121221221211112211111121221221221111111111111111111111", "positions_angstrom": [[3.125, 8.289, 12.839], [2.348, 7.502, 10.184], [2.176, 4.506, 9.776], [6.349, 4.383, 5.514], [6.932, 8.984, 9.031], [3.115, 7.196, 11.598], [2.007, 4.331, 11.375], [4.676, 7.182, 11.139], [3.03, 7.819, 5.867], [0.044, 4.913, 8.245], [0.049, 0.193, 9.826], [8.188, 3.752, 11.764], [7.924, 10.081, 11.248], [6.177, 5.175, 11.267], [1.058, 10.311, 11.078], [4.617, 9.996, 6.035], [5.6, 1.878, 5.521], [1.66, 4.864, 8.301], [2.139, 3.711, 7.269], [2.428, 5.761, 12.061], [7.345, 7.548, 11.188], [6.679, 3.676, 11.145], [2.463, 8.781, 9.181], [7.954, 4.515, 5.779], [6.096, 6.629, 10.658], [3.749, 8.804, 8.216], [10.024, 2.492, 7.2], [2.183, 3.877, 5.648], [6.622, 3.028, 9.642], [4.959, 3.397, 7.594], [0.439, 9.027, 11.903], [9.567, 3.063, 11.232], [3.728, 3.622, 5.218], [8.817, 10.15, 5.915], [9.662, 0.844, 5.183], [1.021, 2.878, 5.053], [1.15, 9.013, 8.213], [5.625, 2.869, 12.048], [6.294, 6.49, 9.048], [2.187, 6.271, 7.706], [0.446, 3.83, 11.696], [4.232, 2.16, 11.574], [5.723, 0.973, 7.993], [9.359, 8.464, 9.605], [2.465, 9.987, 10.266], [6.803, 7.678, 8.066], [1.872, 5.429, 5.24], [10.202, 9.527, 8.697], [5.679, 7.827, 6.897], [4.29, 0.77, 12.393], [5.149, 3.364, 5.966], [10.038, 2.383, 5.572], [9.385, 9.998, 7.416], [8.171, 4.303, 7.394], [5.798, 0.552, 6.411], [4.263, 2.057, 9.929], [9.48, 3.697, 8.142], [8.848, 3.365, 5.033], [1.574, 0.771, 12.265], [4.233, 8.568, 6.702], [7.934, 8.781, 10.308], [9.412, 3.062, 9.626], [7.244, 10.468, 6.032], [8.555, 5.945, 5.262], [9.135, 7.288, 5.982], [3.001, 3.185, 11.933], [5.382, 2.358, 8.788], [8.223, 7.359, 7.34], [0.26, 7.228, 6.159], [1.817, 6.752, 6.195], [8.934, 8.699, 5.18], [8.47, 0.433, 12.489], [0.934, 1.312, 22.531], [5.055, 5.125, 18.9], [3.529, 3.062, 21.446], [7.672, 10.444, 17.605], [8.777, 6.562, 21.423], [10.002, 6.664, 17.355], [2.412, 4.81, 21.151], [4.245, 4.495, 17.007], [7.657, 4.813, 21.138], [0.69, 6.388, 15.826], [4.9, 3.066, 22.92], [7.342, 10.056, 22.956], [6.194, 1.31, 22.542], [8.856, 6.138, 19.347], [3.53, 6.564, 21.444], [7.845, 6.666, 17.757], [8.775, 10.062, 21.422], [2.086, 3.059, 22.967], [4.76, 6.061, 14.282], [2.36, 7.187, 15.36], [5.97, 9.887, 18.457], [6.194, 4.812, 22.54], [10.144, 3.061, 22.898], [0.938, 4.809, 22.533], [9.252, 2.703, 14.544], [6.581, 1.86, 18.23], [0.029, 4.838, 14.681], [4.939, 1.318, 20.961], [4.939, 8.312, 20.959], [7.343, 6.562, 22.954], [2.084, 6.562, 22.96], [3.56, 8.911, 16.96], [7.658, 8.311, 21.135], [10.186, 1.315, 20.941], [3.948, 3.168, 19.222], [9.046, 3.143, 19.316], [10.187, 8.316, 20.943], [6.968, 3.631, 15.178], [8.892, 10.315, 19.209], [6.196, 8.309, 22.538], [5.669, 5.228, 15.723], [7.342, 3.063, 22.956], [0.938, 8.313, 22.531], [3.681, 6.538, 19.23], [3.527, 10.065, 21.443], [4.898, 10.065, 22.915], [3.669, 10.034, 19.367], [2.083, 10.062, 22.964], [2.622, 3.304, 17.485], [6.236, 6.93, 18.996], [4.828, 1.154, 18.871], [6.759, 4.757, 17.77], [10.145, 6.563, 22.897], [4.898, 6.563, 22.919], [9.151, 4.231, 17.045], [4.647, 8.308, 18.652], [7.982, 8.559, 16.841], [2.478, 10.498, 16.409], [1.835, 2.366, 15.758], [10.327, 4.821, 18.661], [8.775, 3.062, 21.423], [10.287, 1.291, 18.788], [2.411, 1.314, 21.148], [10.186, 4.81, 20.945], [6.808, 0.571, 15.744], [2.413, 8.315, 21.15], [4.937, 4.816, 20.96], [1.058, 0.214, 17.712], [10.142, 10.068, 22.897], [7.658, 1.311, 21.145], [9.928, 7.76, 14.678], [4.17, 7.839, 15.058], [7.625, 1.922, 14.848], [5.316, 7.043, 16.641], [2.934, 10.222, 13.099], [8.966, 1.534, 17.215], [7.727, 6.144, 15.526], [0.188, 9.187, 13.702], [6.466, 8.549, 14.291], [5.952, 10.316, 14.218], [4.178, 9.991, 14.642], [3.666, 1.458, 17.229], [9.453, 1.586, 11.913], [7.108, 1.041, 13.24], [1.426, 4.977, 17.222], [1.058, 2.994, 18.747], [0.473, 3.028, 14.889], [8.693, 4.51, 15.238], [8.084, 8.031, 15.004], [1.595, 9.979, 14.634], [9.104, 10.138, 13.747], [7.856, 3.117, 17.88]]}, "structure_after_r2SCAN": {"cell_angstrom": [10.5, 10.5, 28.0], "elements": "O O O O O Si Si O O O O O O O Si O O Si O O O Si Si Si Si O O Si O O O Si O Si O O O O O O O Si O O O Si O Si O O Si Si O O Si O Si O O Si Si O O O Si O Si O O Si O Si Hf Hf Hf Hf Hf O O O O Hf O O Hf O Hf Hf Hf O O O O Hf O Hf O O O O O O O O O O O O O O O Hf Hf O Hf O Hf O O O Hf O Hf O O O O Hf O Hf O Hf Hf Hf O O O O O O O O O Hf Ga O Ga O O Ga O Ga O O O O O O Ga Ga Ga O O Ga", "tags": "11101111001111100001111010001011000001101101100001000001001011000110000121212121212221212211122211122221221121121221221211112211111121221221221111111111111111111111", "positions_angstrom": [[3.08, 8.439, 12.73], [2.313, 7.551, 10.174], [2.172, 4.522, 9.778], [6.349, 4.383, 5.514], [6.921, 9.021, 8.966], [3.085, 7.258, 11.582], [1.986, 4.396, 11.378], [4.636, 7.203, 11.105], [3.03, 7.819, 5.867], [0.044, 4.913, 8.245], [0.045, 0.272, 9.724], [8.185, 3.774, 11.735], [7.875, 10.242, 11.076], [6.278, 5.278, 11.298], [1.062, 10.445, 10.969], [4.617, 9.996, 6.035], [5.6, 1.878, 5.521], [1.66, 4.864, 8.301], [2.139, 3.711, 7.269], [2.368, 5.837, 12.042], [7.29, 7.696, 11.192], [6.678, 3.753, 11.125], [2.46, 8.809, 9.167], [7.954, 4.515, 5.779], [6.089, 6.711, 10.678], [3.749, 8.804, 8.216], [10.024, 2.492, 7.2], [2.183, 3.877, 5.648], [6.603, 3.069, 9.639], [4.959, 3.397, 7.594], [0.415, 9.215, 11.828], [9.568, 3.098, 11.223], [3.728, 3.622, 5.218], [8.817, 10.15, 5.915], [9.662, 0.844, 5.183], [1.021, 2.878, 5.053], [1.15, 9.013, 8.213], [5.561, 3.032, 12.021], [6.303, 6.521, 9.074], [2.187, 6.271, 7.706], [0.435, 3.873, 11.716], [4.218, 2.257, 11.557], [5.723, 0.973, 7.993], [9.344, 8.497, 9.622], [2.47, 10.057, 10.19], [6.803, 7.678, 8.066], [1.872, 5.429, 5.24], [10.202, 9.527, 8.697], [5.679, 7.827, 6.897], [4.322, 0.861, 12.412], [5.149, 3.364, 5.966], [10.038, 2.383, 5.572], [9.385, 9.998, 7.416], [8.171, 4.303, 7.394], [5.798, 0.552, 6.411], [4.254, 2.078, 9.928], [9.48, 3.697, 8.142], [8.848, 3.365, 5.033], [1.63, 0.971, 12.068], [4.233, 8.568, 6.702], [7.901, 8.874, 10.258], [9.416, 3.078, 9.623], [7.244, 10.468, 6.032], [8.555, 5.945, 5.262], [9.135, 7.288, 5.982], [2.998, 3.27, 11.939], [5.382, 2.364, 8.786], [8.223, 7.359, 7.34], [0.26, 7.228, 6.159], [1.817, 6.752, 6.195], [8.934, 8.699, 5.18], [8.368, 0.552, 12.366], [0.647, 1.57, 22.22], [4.789, 5.379, 18.594], [3.242, 3.32, 21.135], [7.389, 10.692, 17.279], [8.49, 6.82, 21.112], [9.756, 6.923, 17.106], [2.125, 5.069, 20.84], [3.98, 4.73, 16.716], [7.37, 5.071, 20.827], [0.456, 6.606, 15.594], [4.613, 3.324, 22.609], [7.055, 10.314, 22.645], [5.907, 1.568, 22.231], [8.562, 6.387, 19.047], [3.243, 6.822, 21.132], [7.58, 6.924, 17.441], [8.488, 10.32, 21.111], [1.799, 3.318, 22.656], [4.499, 6.273, 14.029], [2.11, 7.415, 15.095], [5.702, 10.145, 18.144], [5.907, 5.07, 22.229], [9.857, 3.32, 22.587], [0.651, 5.067, 22.222], [9.047, 2.932, 14.3], [6.317, 2.126, 17.928], [-0.203, 5.093, 14.404], [4.652, 1.576, 20.65], [4.652, 8.57, 20.648], [7.056, 6.82, 22.643], [1.798, 6.82, 22.649], [3.28, 9.036, 16.766], [7.371, 8.569, 20.824], [9.899, 1.573, 20.63], [3.672, 3.412, 18.928], [8.757, 3.402, 19.004], [9.9, 8.574, 20.632], [6.75, 3.854, 14.911], [8.592, 10.585, 18.891], [5.909, 8.567, 22.227], [5.433, 5.424, 15.44], [7.055, 3.321, 22.645], [0.651, 8.571, 22.22], [3.42, 6.781, 18.932], [3.24, 10.323, 21.132], [4.611, 10.323, 22.604], [3.4, 10.301, 19.061], [1.796, 10.32, 22.653], [2.355, 3.535, 17.197], [5.988, 7.168, 18.729], [4.578, 1.413, 18.575], [6.499, 5.008, 17.472], [9.858, 6.821, 22.586], [4.611, 6.822, 22.608], [8.895, 4.505, 16.743], [4.413, 8.553, 18.424], [7.72, 8.818, 16.514], [2.258, 10.66, 16.248], [1.628, 2.654, 15.45], [10.051, 5.092, 18.374], [8.488, 3.321, 21.112], [9.993, 1.558, 18.482], [2.124, 1.572, 20.837], [9.9, 5.068, 20.634], [6.489, 0.833, 15.442], [2.126, 8.574, 20.839], [4.65, 5.075, 20.649], [0.773, 0.461, 17.459], [9.855, 10.326, 22.586], [7.371, 1.569, 20.834], [9.675, 7.882, 14.444], [3.956, 8.048, 14.867], [7.43, 2.151, 14.626], [5.146, 7.235, 16.376], [2.781, 10.363, 13.036], [8.681, 1.791, 16.875], [7.474, 6.39, 15.205], [0.011, 9.298, 13.594], [6.178, 8.828, 13.991], [5.644, 10.606, 13.881], [3.92, 10.2, 14.577], [3.404, 1.681, 16.95], [9.493, 1.61, 11.87], [7.034, 1.246, 12.998], [1.18, 5.22, 16.97], [0.775, 3.229, 18.442], [0.256, 3.303, 14.605], [8.459, 4.773, 14.921], [7.815, 8.3, 14.676], [1.359, 10.186, 14.469], [8.875, 10.171, 13.621], [7.588, 3.382, 17.552]]}, "run_times": ["melt and quench of 2 cells with the learned potential PET-MAD, 64 runs (164 atoms): 2,658 to 6,344 s each on 4 vCPUs (AMD EPYC, Intel Xeon).", "r²SCAN relaxation, 128 runs (164 atoms): 89 to 1,094 s each on 16 vCPUs (AMD EPYC, Intel Xeon).", "HSE06 single point, 4 runs (164 atoms): 358 to 728 s each on 16 vCPUs (AMD EPYC, Intel Xeon)."]}